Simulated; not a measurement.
{"formula": "Mg8PtIn2", "space_group": "Immm", "property": "electric field gradients and quadrupole couplings", "method": {"name": "r²SCAN", "program": "dft", "known_error": "These runs use's own PAW data, which differ from the ground state's."}, "notes": ["The gradients are for atoms at rest. Vzz is the tensor's principal value of largest size. A coupling is the size of eQVzz/h, for the isotope's tabulated quadrupole moment Q (Stone, IAEA, INDC(NDS)-0833, 2021). A site's number counts its element's sites in the structure's order.", "Spin–orbit coupling is left out, which can move the gradients at and beside Pt and In. In our tests it moved some heavy elements' by next to nothing, and Bi's in Bi₂Se₃ by over half.", "We haven't compared a gradient at Pt with measurement, so the known error doesn't cover it."], "caution": "Some of these results are doubtful; see the notes after them.", "structure": {"cell": {"a": 4.811, "b": 6.743, "c": 14.391}, "sites": [["Mg", "4g", 0, 0.2316, 0], ["Mg", "4i", 0, 0, 0.1804], ["Mg", "8l", 0, 0.2407, 0.3649], ["Pt", "2b", 0, 0.5, 0.5], ["In", "4j", 0.5, 0, 0.3203]], "relaxed_in": "r²SCAN", "starting_structure": "a calculated one from the Alexandria database"}, "values": {"sites": {"Mg1": {"Vzz_1e21_V_per_m2": -1.24, "asymmetry": 0.15, "isotope": "25Mg", "quadrupole_coupling_size_MHz": 5.96, "highest_NQR_line_MHz": 1.78}, "Mg2": {"Vzz_1e21_V_per_m2": 0.41, "asymmetry": 0.43, "isotope": "25Mg", "quadrupole_coupling_size_MHz": 1.97, "highest_NQR_line_MHz": 0.571}, "Mg3": {"Vzz_1e21_V_per_m2": -1.68, "asymmetry": 0.91, "isotope": "25Mg", "quadrupole_coupling_size_MHz": 8.1, "highest_NQR_line_MHz": 2.17}, "Pt": {"Vzz_1e21_V_per_m2": -9.48, "asymmetry": 0.76, "Vzz_axis": "along b"}, "In": {"Vzz_1e21_V_per_m2": -4.14, "asymmetry": 0.11, "isotope": "115In", "quadrupole_coupling_size_MHz": 77.3, "highest_NQR_line_MHz": 12.9}}}, "ground_state": {"method": "r²SCAN", "program": "dft", "energy_above_hull_meV_per_atom": 14, "magnetic_order": "none"}, "notes_on_the_results": {"notes": ["At Pt, a coarser mesh of k-points changes the gradient by 10%.", "By Löwdin's projections in the DFT code, Pt's d orbitals hold 9.49 electrons, and dxy + dx²−y² − (dxz + dyz)/2 − dz² is −0.02, with z along the axis of Vzz. These counts move charge from anions to cations, so they compare only between sites with like neighbours, and to about 0.03 electron. A positive imbalance makes Vzz more positive, but uneven p orbitals, which aren't counted, often outweigh it.", "The gradient at Pt is what is left of large parts that cancel.", "At Mg1, Mg2, Mg3 and In, a coarser mesh of k-points may change the gradient by up to a quarter, or by 0.04 × 10²¹ V/m² where it is small.", "Where the asymmetry is near 1, Vzz's sign and axis say little."]}, "run_times": {"this_property": ["r²SCAN single point with electric field gradients (11 atoms, 960 k-points): 2.0 min on 4 vCPUs (Intel Xeon).", "r²SCAN single point with electric field gradients on a coarser k-mesh as a check (11 atoms, 432 k-points): 23 s on 4 vCPUs (Intel Xeon).", "r²SCAN single point (11 atoms, 432 k-points): 11 s on 16 vCPUs (AMD EPYC).", "Together these used 13 vCPU-minutes."]}}